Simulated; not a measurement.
{"formula": "MnI2·2H2O", "space_group": "C2/m", "property": "electric field gradients and quadrupole couplings", "method": {"name": "r²SCAN+U+rVV10 (U = 1.7 eV on Mn)", "program": "dft", "known_error": "In our tests on 74 crystals, none a known magnet or with a U, 83 quadrupole couplings lay typically 10% from the measured ones, but small ones can be far off, and in four salts with nearly degenerate d orbitals Fe's Mössbauer splittings were mostly 1.6 to 3 times too large."}, "notes": ["The gradients are for atoms at rest. Vzz is the tensor's principal value of largest size. A coupling is the size of eQVzz/h, for the isotope's tabulated quadrupole moment Q (Stone, IAEA, INDC(NDS)-0833, 2021).", "Spin–orbit coupling is left out, which can move the gradients at and beside I. In our tests it moved some heavy elements' by next to nothing, and Bi's in Bi₂Se₃ by over half.", "The gradients are those of the magnetic state, whose order, uneven filling of the orbitals or slight distortion can give a site a gradient or an asymmetry that the structure's symmetry forbids. Where it makes a site's atoms differ, the largest is given. An NQR line leaves out the hyperfine field of that order, which would split it.", "Our tests had no ²H. Where water or a CH₃, NH₃ or NH₄ group turns, a measured coupling is an average, and can be far smaller.", "The remaining notes are on the crystal's structure and ground state.", "In our tests on oxides of divalent Mn or Ni, the gap in r²SCAN with a U was mostly too narrow, by up to 1.8 eV.", "r²SCAN+U+rVV10 can choose the wrong magnetic order, or give one to a crystal that really has none."], "caution": "Some of these results are doubtful; see the notes after them.", "values": {"sites": {"Mn": {"Vzz_1e21_V_per_m2": -5.23, "asymmetry": 0.04, "isotope": "55Mn", "quadrupole_coupling_size_MHz": 41.7, "highest_NQR_line_MHz": 12.5}, "O": {"Vzz_1e21_V_per_m2": -16.3, "asymmetry": 0.59, "isotope": "17O", "quadrupole_coupling_size_MHz": 10.1, "highest_NQR_line_MHz": 2.85}, "H": {"Vzz_1e21_V_per_m2": 3.84, "asymmetry": 0.14, "isotope": "2H", "quadrupole_coupling_size_MHz": 0.265, "highest_NQR_line_MHz": 0.208}, "I": {"Vzz_1e21_V_per_m2": -11.9, "asymmetry": 0.91, "Vzz_axis": "along b", "isotope": "127I", "quadrupole_coupling_size_MHz": 198, "highest_NQR_line_MHz": 53.1}}}, "structure": {"cell": {"a": 8.277, "b": 9.187, "c": 4.163, "beta": 98.49}, "sites": [["Mn", "2a", 0, 0, 0], ["O", "4g", 0, 0.2302, 0], ["H", "8j", 0.0741, 0.293, 0.1414], ["I", "4i", 0.2522, 0, 0.5614]], "relaxed_in": "r²SCAN+U+rVV10 (U = 1.7 eV on Mn)", "starting_structure": "a calculated one, made by putting other elements into a structure from the Materials Project or the Crystallography Open Database and relaxing it with the learned potential PET-OMat"}, "ground_state": {"method": "r²SCAN+U+rVV10", "program": "dft", "energy_above_hull_meV_per_atom": 0, "magnetic_order": "antiferromagnetic"}, "notes_on_the_results": {"notes": ["By Löwdin's projections, I's p orbital along the axis of Vzz holds 1.90 electrons, and the two across it 1.84 each on average. These counts move charge from anions to cations, so they compare only between sites with like neighbours, and to about 0.03 electron. In our tests an imbalance of under 0.2 electron followed the gradient poorly.", "Where the asymmetry is near 1, Vzz's sign and axis say little."]}, "run_times": {"this_property": ["r²SCAN+U+rVV10 single point with electric field gradients (18 atoms, 128 k-points, spin-polarised): 16 s on 16 vCPUs (AMD EPYC).", "r²SCAN+U+rVV10 single point (18 atoms, 128 k-points, spin-polarised): 59 s on 16 vCPUs (AMD EPYC).", "Together these used 20 vCPU-minutes."]}}